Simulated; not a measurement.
{"formula": "SrCoRuAs2", "space_group": "I-4m2", "property": "Bader charges", "method": {"name": "r²SCAN, with Bader's analysis of the density", "program": "our DFT code", "known_error": "In our tests on over 100 crystals, our DFT code's and VASP's mean charges of an element differed by 0.01 e in the median, and by about 0.3 e at most, in perchlorates, where our DFT code's match a calculation with all the electrons."}, "notes": ["A Bader charge is not an oxidation state: in a salt it's usually smaller, and in an alloy it also counts how the atoms share the space.", "Our own script averages the atoms' charges, and gives any maximum of the density on a bond between two like atoms of a non-metal or metalloid to those atoms.", "Electrons between the atoms, as in an electride, count as an atom's unless the density has a maximum there.", "The remaining notes are on the crystal's structure and ground state.", "r²SCAN puts the magnetic metals Cr, Fe and Co too low in energy beside many of their compounds, so one that has been made can seem unstable, most of all where that element is among its competing phases."], "values": {"mean_charges_e": {"Sr": 1.43, "Co": 0.09, "Ru": -0.24, "As": -0.64}, "mean_basin_volumes_Å3": {"Sr": 18.9, "Co": 13.1, "Ru": 18.1, "As": 22.6}}, "structure": {"cell": {"a": 3.969, "c": 12.112}, "sites": [["Sr", "2a", 0, 0, 0], ["Co", "2c", 0, 0.5, 0.25], ["Ru", "2d", 0, 0.5, 0.75], ["As", "4e", 0, 0, 0.3568]], "relaxed_in": "r²SCAN", "starting_structure": "a calculated one, made by putting other elements into a structure from the Materials Project or the Crystallography Open Database and relaxing it with the learned potential PET-OMat"}, "ground_state": {"method": "r²SCAN", "program": "our DFT code", "energy_above_hull_meV_per_atom": 21, "magnetic_order": "none"}, "run_times": {"this_property": ["Our DFT code, r²SCAN single point with Bader charges (5 atoms, 972 k-points): 23 s on 4 vCPUs (AMD EPYC)."]}}